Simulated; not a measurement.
{"formula": "AgZnInF6", "space_group": "P-31c", "property": "Seebeck coefficient against doping and temperature", "of": {"carriers": "holes"}, "method": {"name": "Boltzmann equation at a constant relaxation time, on HSE06's bands with spin–orbit coupling, as our own script fitted them to its levels and r²SCAN's", "program": "The DFT code and BoltzTraP2 26.3.1", "known_error": "In our only tests with gaps over 1 eV in r²SCAN, on three oxides and TiCoSb, whose gaps reach 2.2 eV, it fell short of all 14 measured coefficients, typically by a third. Our checks add no k-points between the lines that a note describes, so a value can occasionally be off by several times what they show, above all where many bands cross near an edge, as in a supercell."}, "notes": ["Each mass is that of one parabolic band with as many holes and the same conductivity or Seebeck coefficient.", "The values without an axis are for grains of all orientations side by side.", "While one sign of carrier conducts, the coefficient depends on how the relaxation time changes with energy, and not on its length. The second set of values has scattering in proportion to the density of states, which in doped crystals missed measurements by more, nearly always falling short, and sometimes had the wrong sign.", "Doping only moves the Fermi level in the static crystal's bands, which is crude at 10²¹ per cm³. Phonon drag and polarons are left out, and whether the crystal can be so doped or so heated isn't calculated.", "The remaining notes are on the crystal's structure and ground state.", "r²SCAN puts Cu's and Ag's filled d levels too high, so such a compound's gap is typically 1 to 2 eV too narrow, and can close."], "caution": "Some of these results are doubtful; see the notes after them.", "values": {"net_doping_per_cm3": [1e+18, 1e+19, 1e+20, 1e+21], "seebeck_coefficient_microvolt_per_K": {"300 K": [803, 604, 406, 207], "600 K": [847, 649, 450, 251], "900 K": [866, 668, 469, 269]}, "seebeck_coefficient_with_scattering_by_density_of_states_microvolt_per_K": {"300 K": [782, 584, 386, 187], "600 K": [836, 638, 439, 240], "900 K": [861, 663, 464, 265]}, "seebeck_coefficient_by_axis_microvolt_per_K": {"a": {"300 K": [800, 601, 402, 203], "600 K": [844, 645, 447, 247], "900 K": [863, 665, 466, 266]}, "c": {"300 K": [808, 610, 412, null], "600 K": [null, null, null, null], "900 K": [null, null, null, null]}}, "conductivity_over_relaxation_time_1e18_per_ohm_m_s": {"300 K": [0.0047, 0.047, 0.47, 4.4], "600 K": [null, null, null, null], "900 K": [null, null, null, null]}, "conductivity_over_relaxation_time_by_axis_1e18_per_ohm_m_s": {"a": {"300 K": [0.0044, 0.044, 0.43, 4.0], "600 K": [0.0025, 0.025, 0.24, 2.3], "900 K": [0.0017, 0.017, 0.17, 1.6]}, "c": {"300 K": [0.0055, 0.055, 0.54, null], "600 K": [null, null, null, null], "900 K": [null, null, null, null]}}, "fermi_level_below_the_valence_band_top_eV": {"300 K": [-0.19, -0.13, -0.07, -0.01], "600 K": [-0.44, -0.32, -0.2, -0.08], "900 K": [-0.69, -0.51, -0.34, -0.15]}, "conductivity_mass_in_electron_masses": {"300 K": [6.0, 6.0, 6.0, 6.4], "600 K": [null, null, null, null], "900 K": [null, null, null, null]}, "seebeck_mass_in_electron_masses": {"300 K": [11, 11, 11, 10], "600 K": [7.7, 7.7, 7.7, 7.4], "900 K": [6.0, 6.0, 5.9, 5.7]}, "highest_power_factor_over_relaxation_time_1e10_W_per_m_K2_s": {"300 K": 19, "600 K": null, "900 K": null}, "doping_at_that_power_factor_per_cm3": {"300 K": 1e+21, "600 K": null, "900 K": null}, "seebeck_coefficient_at_that_power_factor_microvolt_per_K": {"300 K": 207, "600 K": null, "900 K": null}, "gap_of_these_bands_eV": 3.49}, "structure": {"cell": {"a": 5.514, "c": 9.975}, "sites": [["Ag", "2b", 0, 0, 0], ["Zn", "2c", "1/3", "2/3", 0.25], ["In", "2d", "2/3", "1/3", 0.25], ["F", "12i", 0.0069, 0.3722, 0.1404]], "relaxed_in": "r²SCAN", "starting_structure": "a calculated one from the Alexandria database"}, "ground_state": {"method": "r²SCAN", "program": "dft", "energy_above_hull_meV_per_atom": 37, "magnetic_order": "none"}, "notes_on_the_results": {"notes": ["The holes are so heavy that they may hop rather than move in bands, which the calculation assumes.", "The bands are r²SCAN's, corrected by a fit to HSE06's own levels at 36 k-points. Near the edges the fit misses a point that is left out of it by about 1 meV, on average.", "The bands have a gap of 3.49 eV, against a gap of 1.95 eV in r²SCAN with spin–orbit coupling.", "Within 0.3 eV of their top, the valence bands have maxima at Γ (one valley, shared by 2 bands), at a point near k = (0.33, 0.33, 0.28) (2 valleys, 0.02 eV lower), at A (one valley, 0.10 eV lower), at a point near k = (0.67, −0.33, 0.25) (2 valleys, 0.18 eV lower) and further off at other points. Here k is in the reciprocal axes of the conventional cell. Valleys with a barrier of under 15 meV between them count as one. Where two bands cross, the interpolation can make the crossing look like a valley.", "The sums count the calculated bands' states within 1.2 eV of the band edges, with BoltzTraP2's limit on the Fermi function's argument (fd._FD_XMAX) set to 60. For the second set, our script finds the mean squared velocity at each energy in bins of 0.005 meV, on up to eight randomly shifted k-meshes.", "BoltzTraP2 interpolated the bands from 150 k-points that symmetry leaves distinct, and misses further points near the edges by about 3 meV. The crystal's lattice planes lie up to 10.0 Å apart, so each k-point near a band edge was put on a line of 16 across the zone, at right angles to those planes. As a check, the sums were repeated with lines of half as many, and with a Fourier series that is smoother from one line to the next, each time with other random shifts. That changes the given tables of Seebeck coefficients and conductivities by 5% or less, with a coefficient's size taken as at least 86 μV/K and at most 500. Any that it changes by over 5%, or doesn't give, is null, as is an axis's coefficient wherever its conductivity is. So is any mass or power factor that rests on one, or itself changes by over 10%, or whose best doping isn't settled.", "The highest power factor is sought among the dopings of 10¹⁷ to 10²¹ per cm³ that give the coefficient the carriers' own sign, and leave the Fermi level within 0.5 eV of the gap. At 300 K it is still rising at one of those limits."]}, "run_times": {"this_property": ["r²SCAN+SOC single point with band energies, 3 runs (18 atoms, 48 k-points): from 11 s (bands at 28 k-points) to 32 s (bands at 44 k-points) on 16 vCPUs, summing to 63 s.", "Gaussian-process model of a hybrid's correction to the bands, 3 runs: 1 to 2 s each on 4 vCPUs (AMD EPYC), summing to 4 s.", "HSE06+SOC single point with band energies, 3 runs (18 atoms, 18 k-points, light settings): from 79 s (bands at 9 k-points) to 2.1 min (bands at 12 k-points) on 32 vCPUs, summing to 5.3 min.", "r²SCAN+SOC single point with band energies, 2 runs (18 atoms, 48 k-points, bands at 56 k-points): 75 to 84 s each on 16 vCPUs (Intel Xeon).", "BoltzTraP2, band interpolation and Boltzmann transport, 3 runs (18 atoms, 12 bands): from 17 s (78 irreducible k-points) to 22 s (150 irreducible k-points) on 4 vCPUs (AMD EPYC), summing to 60 s.", "BoltzTraP2, band interpolation and search for valleys (18 atoms, 12 bands, 44 irreducible k-points): 3 s on 4 vCPUs (AMD EPYC).", "Together these used 3.9 vCPU-hours."]}}